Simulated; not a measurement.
{"what": "the N 1s and Si 2p XPS lines at a defect", "defect": "a dangling bond on Si, backed by three Si (a centre of the Pb family)", "passivant": "N in place of the Si", "place": "0.9 Å into the Si from interface 1, Si(001) under Si₄O₅N₂", "stack": "Si₄O₅N₂ on Si(001)", "series": ["XPS lines: one dangling bond's passivants (at H119, a dangling bond on Si, backed by three Si (a centre of the Pb family)) in a stack of Si₄O₅N₂ on Si(001), by the passivant"], "model": "The clean cell has 236 atoms and is 11.5 × 11.5 Å in the plane. It repeats 18 Å of Si and 11 Å of amorphous Si₄O₅N₂, with no vacuum. In the plane the Si has r²SCAN's lattice constant (a = 5.444 Å). The film is one small, fully bonded network of about 2.4 g/cm³, which stands in for the glass. The channel's atoms with one, two and three bonds to O or N number 4, 4 and 1 at interface 1, and 4, 5 and 3 at interface 2. The cell is one of 48 networks that were annealed by switching bonds under a model of springs, with six H atoms on chosen sorts of site. The learned potential PET-MAD relaxed the lowest, and r²SCAN chose among eight for a low energy, a clean gap, a small field in the channel and a usual density. The cell was aged until 47 anneals and pushes with PET-MAD proposed nothing that r²SCAN put 0.01 eV lower. r²SCAN then relaxed its atoms and its period. A real interface has many local structures, and this is only one.", "method": "XPS binding energies by ΔSCF in VASP 6.6.1, with plane waves to 420 eV and PAW potentials, in the screened hybrid HSE06, the meta-GGA r²SCAN and the GGA PBEsol, each self-consistent. A binding energy is the total energy with one core electron taken from one atom, less the ground state's, with the atoms held. The valence electrons relax about the hole. The hole is spherical and has no spin, and the other core electrons are frozen, so there are no multiplets, spin–orbit splittings, satellites or widths. The structures were relaxed beforehand in our DFT code's HSE06. The runs have the one k-point (¼, ¼, ¼). The electron leaves the cell, and the hole's periodic images are removed by this study's own solution of Komsa and Pasquarello's model, with the layers' calculated optical permittivities. That leaves a lone hole at its nearest interface, with the thick layer on each side going on for ever, and with any layer of under 8.5 Å between them as it is. No layer has free carriers. The defect has the lowest form that a search found near its site, from starts that were built by rule or proposed by learned potentials. It's named as it was built, and its bonds show what it became. Only a few of the added and near atoms have a hole. Most near ones were picked for a bond to an added atom or for the largest change of their potential in our DFT code, so they aren't typical. Each charge has the spin that a search for lower electronic states found in our DFT code, and keeps it with the hole. Of the charges that stayed at the defect, those given are up to three that HSE06 has lowest as the Fermi level crosses the gap of Si, with the one at its top, and the neutral one of a bare O vacancy. None under −4 was tried, and those over +4 only for some impurities and added protons. The defect's own images are removed by that model too, with static permittivities, and its cell is lined up with the clean stack at the far atoms. The PAW files are H, N, O and Si_GW. VASP's warning from BRMIX comes once, as a charged cell's run starts from neutral atoms' densities, and is harmless there. Where mixing didn't settle, a run went on by direct minimisation, and any error from FEXCP is that first try's.", "known_errors": "Against measurements, this study's HSE06 values (r²SCAN's at metals) were off on average by 0.32 eV (28.4%) in 55 shifts of atoms at interfaces or defects (with the right sign in 50 of the 51 of 0.3 eV or more), 0.33 eV (12.1%) in 16 shifts between layers (with the right sign in 16 of the 16 of 0.3 eV or more) and 0.42 eV (42% of a typical shift of 1 eV) in 38 lines counted from another element's or from a metal's Fermi level. Our marks are 25% with nine right signs in ten for each of the first two groups, and 0.5 eV for the third. By those, the first misses. Without GeO₂'s values, whose miss led us to change Ge's PAW file, the first group was 0.29 eV (26.6%) off, and the first misses. 49 more measured values have no calculated one. A measured peak's assignment to a bonding is itself often inferred, and some were measured on another shell, as Ga's and Ge's 3d. Of the shifts in the first two groups, Si's 36 were 0.20 eV (10.8%) off. As a test of the frozen core, HSE06's shifts between gas molecules were set against all-electron ΔSCF in PySCF: N 1s was, on average over 5 shifts, 0.07 eV (2%) off; Si 2p was, on average over 5 shifts, 0.26 eV (12%) too large. In r²SCAN, a cell of twice the area moved six shifts in three clean stacks by up to 0.04 eV (4% of a shift of 1 eV), and a 4 × 4 mesh of k-points by up to 0.01. A shift between two layers includes this model's interface dipole. Its error can only be judged from the band offsets, which have the functional's own error too. Over this study's defects the size checks average 0.02, 0.03 and 0.07 eV at charges 0, ±1 and ±2 (about 9, 3 and 6% of the initial-state changes), though far-reaching forms have none. At ±3 and ±4, where few have one, the correction for the defect's images averages 0.4 eV (25%). No higher charge has one, so those are the least sure. ", "conventions": "A shift is positive where the binding energy is higher, and counts from a layer's mean line in the clean stack: N 1s from that of the amorphous Si₄O₅N₂ and Si 2p from that of the Si. A mean line is that of the layer's regular inner atoms, with their mean initial state and the mean screening of up to three of them. A shift's initial-state part is that of the core's Kohn–Sham level in the ground state, and its final-state part is the rest, which comes from how the hole is screened. Each binding energy is calculated as a difference from the same line in a gas, and put on an absolute scale by the measured N 1s at 405.56 eV in NH₃ (as given in Huang, J. Chem. Theory Comput., 20, 7990, 2024) and Si 2p at 107.3 eV in SiH₄ (as given in Ozaki, arXiv:1607.05544, 2016). A shift uses no measured value. The valence edge of Si is its bulk's, at the layer's middle in the clean stack, in each functional's own bands, and a crystal's includes spin–orbit coupling. Its distance from this cell's last filled level is our DFT code's, with r²SCAN's for PBEsol. A measurement from the Fermi level is higher by that level's height over the edge. An IAO charge is an atom's charge in our DFT code's intrinsic atomic orbitals, in HSE06, without the hole. Atoms keep their numbers in the clean stack. A depth counts from the plane that divides two layers, which an interface's own atoms can lie on either side of. Both interfaces are Si(001) under Si₄O₅N₂. Added atoms follow the last. A change is an atom's binding energy with the defect, less its own in the clean stack. Places in Å count from the defect's centre, with z across the layers.", "mean_lines_of_the_clean_stack": [{"line": "Si 2p", "layer": "Si", "inner_atoms": 81, "of_which_a_hole_counts_in_the_mean": 1, "shift_eV": "the zero", "Si 2p binding energy from the valence edge of Si, eV": {"HSE06": 99.16, "r²SCAN": 99.3, "PBEsol": 99.62}, "standard_deviation_of_their_initial_state_shifts_in_PBEsol_eV": 0.12, "slope_of_the_layer's_initial_state_shifts_along_z_in_PBEsol_eV_per_nm": 0.03, "part of the line that is screening by the other layers, in the continuum model, eV": 0.02}, {"line": "Si 2p", "layer": "amorphous Si₄O₅N₂", "inner_atoms": 14, "of_which_a_hole_counts_in_the_mean": 3, "shift_eV": {"HSE06": 3.64, "r²SCAN": 3.76, "PBEsol": 3.39}, "Si 2p binding energy from the valence edge of Si, eV": {"HSE06": 102.8, "r²SCAN": 103.06, "PBEsol": 103.01}, "standard_deviation_of_their_initial_state_shifts_in_PBEsol_eV": 0.24, "slope_of_the_layer's_initial_state_shifts_along_z_in_PBEsol_eV_per_nm": -0.26, "part of the line that is screening by the other layers, in the continuum model, eV": -0.2}, {"line": "N 1s", "layer": "amorphous Si₄O₅N₂", "inner_atoms": 5, "of_which_a_hole_counts_in_the_mean": 3, "shift_eV": "the zero", "N 1s binding energy from the valence edge of Si, eV": {"HSE06": 397.67, "r²SCAN": 397.91, "PBEsol": 398.19}, "standard_deviation_of_their_initial_state_shifts_in_PBEsol_eV": 0.24, "slope_of_the_layer's_initial_state_shifts_along_z_in_PBEsol_eV_per_nm": -0.26, "part of the line that is screening by the other layers, in the continuum model, eV": -0.27}], "the_same_atoms_in_the_clean_stack": [{"atom": "Si104", "place": "2.2 Å into the Si from interface 1", "bonds_angstrom": {"Si112": 2.342, "Si97": 2.359, "Si94": 2.372, "Si113": 2.374}, "iao_charge": -0.08, "Si 2p shift, eV": {"HSE06": -0.04, "r²SCAN": -0.04, "PBEsol": -0.05}, "parts_of_PBEsol's_shift_eV": {"initial_state": -0.14, "final_state": 0.09}}, {"atom": "N139", "place": "1.6 Å into the amorphous Si₄O₅N₂ from interface 1", "bonds_angstrom": {"Si118": 1.733, "Si163": 1.736, "Si160": 1.737}, "bond_angles_degrees": [116, 121, 123], "iao_charge": -1.13, "N 1s shift, eV": {"HSE06": -0.22, "r²SCAN": -0.24, "PBEsol": -0.22}, "parts_of_PBEsol's_shift_eV": {"initial_state": 0.3, "final_state": -0.52}}], "with_the_defect": [{"charge": "0", "net_spin_moment_mu_B": 0, "Fermi levels at which our DFT code's HSE06 has it lowest of the charges that stayed at the defect, in eV over the valence edge of Si where that layer comes nearest, in a gap of 1.13 eV": [0.0, 1.13], "place": "0.8 Å into the Si from interface 1", "new_bonds_angstrom": {"Si103–N237": 1.85, "Si104–N237": 1.87, "Si118–N237": 1.83}, "atoms_with_a_hole": [{"atom": "N237", "which": "added", "place": "0.8 Å into the Si from interface 1", "bonds_angstrom": {"Si118": 1.835, "Si103": 1.847, "Si104": 1.866}, "bond_angles_degrees": [114, 122, 125], "iao_charge": -0.98, "N 1s shift, eV": {"HSE06": -0.23, "r²SCAN": -0.28, "PBEsol": -0.33}, "parts_of_PBEsol's_shift_eV": {"initial_state": 1.13, "final_state": -1.46}}, {"atom": "Si104", "which": "bonded to the added N", "place": "1.8 Å into the Si from interface 1", "bonds_angstrom": {"N237": 1.866, "Si97": 2.422, "Si94": 2.45, "Si113": 2.451}, "iao_charge": 0.35, "Si 2p shift, eV": {"HSE06": 1.07, "r²SCAN": 1.03, "PBEsol": 0.92}, "parts_of_PBEsol's_shift_eV": {"initial_state": 0.83, "final_state": 0.09}, "change_eV": {"HSE06": 1.11, "r²SCAN": 1.08, "PBEsol": 0.97}, "parts_of_PBEsol's_change_eV": {"initial_state": 0.97, "final_state": 0.0}}, {"atom": "N139", "which": "2.8 Å from the defect's centre", "place": "1.4 Å into the amorphous Si₄O₅N₂ from interface 1", "bonds_angstrom": {"Si118": 1.741, "Si163": 1.75, "Si160": 1.755}, "bond_angles_degrees": [114, 122, 125], "iao_charge": -1.13, "N 1s shift, eV": {"HSE06": 0.02, "r²SCAN": -0.01, "PBEsol": 0.0}, "parts_of_PBEsol's_shift_eV": {"initial_state": 0.49, "final_state": -0.49}, "change_eV": {"HSE06": 0.24, "r²SCAN": 0.23, "PBEsol": 0.22}, "parts_of_PBEsol's_change_eV": {"initial_state": 0.19, "final_state": 0.03}}], "near_atoms_angstrom": {"N237": [0.0, 0.0, 0.0], "Si118": [0.05, 0.08, 1.83], "Si103": [-1.55, -0.09, -1.0], "Si104": [1.56, 0.04, -1.03], "N139": [1.74, 0.03, 2.25], "N129": [-0.63, -1.39, 2.64], "N134": [-0.74, 1.59, 2.52], "Si117": [-3.58, 0.06, 0.34], "Si93": [-1.85, 1.78, -2.57], "Si94": [1.85, -1.9, -2.5], "Si97": [1.8, 1.88, -2.59], "Si113": [3.7, 0.09, 0.16], "O213": [-3.19, 1.26, 1.41], "Si91": [-1.83, -1.92, -2.6], "O224": [-0.4, -3.63, 1.0], "Si160": [2.63, -1.48, 2.34], "Si169": [0.01, -3.04, 2.43]}, "PBEsol's initial-state changes of the near atoms' lines, with no hole, eV": {"Si118 2p": 0.65, "Si103 2p": 0.97, "Si104 2p": 0.97, "N139 1s": 0.19, "N129 1s": 0.11, "N134 1s": 0.07, "Si117 2p": 0.02, "Si93 2p": 0.06, "Si94 2p": 0.04, "Si97 2p": 0.06, "Si113 2p": 0.12, "O213 1s": -0.1, "Si91 2p": 0.04, "O224 1s": -0.09, "Si160 2p": 0.08, "Si169 2p": 0.0}}], "agreement_of_the_functionals_on_the_changes": {"margin": 0.1, "all methods": {"on_each_atom's_sign": {"agree": 2, "disagree": 0}, "on_each_pair's_order": {"agree": 1, "disagree": 0}}, "r²SCAN against HSE06": {"on_each_atom's_sign": {"agree": 2, "disagree": 0}, "on_each_pair's_order": {"agree": 1, "disagree": 0}, "mean_difference": -0.02, "mean_absolute_difference_as_percent_of_the_mean_size": 3.0, "mean_absolute_difference_in_changes_between_atoms_as_percent_of_their_mean_size": 2.3}, "PBEsol against HSE06": {"on_each_atom's_sign": {"agree": 2, "disagree": 0}, "on_each_pair's_order": {"agree": 1, "disagree": 0}, "mean_difference": -0.08, "mean_absolute_difference_as_percent_of_the_mean_size": 11.9, "mean_absolute_difference_in_changes_between_atoms_as_percent_of_their_mean_size": 13.8}}, "median minutes for one hole on 32 CPUs, with each functional starting from the last one's orbitals": {"PBEsol": 3.5, "r²SCAN": 4.2, "HSE06": 17.2}, "run_times": ["single points of the ground state in VASP, in PBEsol, then r²SCAN, then HSE06, 2 runs (235 to 236 atoms): 1,782 to 1,940 s each on 32 vCPUs (AMD EPYC).", "single points with a core hole in VASP, in PBEsol, then r²SCAN, then HSE06, 12 runs (235 to 236 atoms): 924 to 2,112 s each on 32 vCPUs (AMD EPYC, Intel Xeon)."]}